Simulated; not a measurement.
{"fragment": "CH2CH2I", "formula": "C2H4I", "covered_by": "O*, 10 in the cell, or 9.8 a nm²", "face": "Ru(0001)", "about": "Part of a network of reactions for the thermal atomic layer deposition of Ru on itself. The slab was cut from the crystal at rev-vdW-DF2's lattice (a = 2.711, c = 4.276 Å), and is 6.4 Å thick, with its lowest 50% of atoms held. In rev-vdW-DF2's tests of this slab with Cl, CO and an adatom, a finer k-mesh than the energies' moved an energy of adsorption by up to 0.01 eV (0.5%), a wider cell (where the site was the same) by 0.01 eV (0.6%), and more held layers by 0.07 eV (3.3%), where the percentages are of those energies' mean size.", "method": "Plane-wave PAW DFT in our DFT code. rev-vdW-DF2 made the structures and vibrations, from starts that learned potentials proposed, and r²SCAN+rVV10, optB88-vdW and RPBE are single points on those structures. optB88-vdW is close kin to rev-vdW-DF2, so their agreement shows little. RPBE has no dispersion, so it binds large fragments too weakly, to the slab and to each other. A star marks what is adsorbed. Energies are electronic, with no zero-point energy unless they say so. PET-MAD ran with D3 dispersion. The slab is Ru64, with its lowest 32 atoms held, in a cell of 1.02 nm² by 22.5 Å, with a dipole correction. Its k-mesh is 2×2 shifted for structures and 3×3 shifted for energies, which are extrapolated from a Gaussian smearing of 0.2 eV. Each energy had a search for lower electronic states. rev-vdW-DF2's also tested for a magnet, and the other methods have spin only where it found one. In a bond or a structure the slab's atoms are marked (s) and the layer's (l), and z is from the slab's highest atom under the layer alone. Atoms count as bonded within 1.22 times the sum of their covalent radii plus 0.1 Å, and hollows of different stacking aren't told apart. Wavenumbers are with the slab held still, so by the reduced mass the stretch of a bond to one of its atoms is too low, by up to about half where that atom is much the lighter. The layer is held still too, so the stretch of a heavy atom's bond to one of its light atoms can be several times too low. The layer's copies are spectators, and whatever the equation names is added to them. Every structure has that same count, which stay whole on the slab but are arranged anew, and its energy is taken against the layer alone, as its own search arranged it, which needn't be the lowest way. What is added can squeeze the spectators into the rest of a small cell, which can cost more than on a wide face at this coverage. Only a metal atom that is added, bare or in a complex, may bond to spectators, and not if one of its ligands is their like. Any other bond to one counts as another species, and so as another step. Whether such a layer would form, or last at a process's temperature, isn't tested here.", "the_layer_alone_in_rev-vdW-DF2": {"copies_by_their_bonds": {"O to 3 Ru": 10}}, "known_errors": ["Against 9 binding energies of H, O and small molecules on Ru, Rh and Ir, derived from measurements, the mean absolute error was 0.33 eV (29% of the mean size) in rev-vdW-DF2, 0.49 (43%) in r²SCAN+rVV10, 0.33 (29%) in optB88-vdW and 0.29 (25%) in RPBE. In rev-vdW-DF2, all of them were too strong. RPBE's error is mostly that of NH₃ and two alkanes, which it binds too weakly or not at all. In rev-vdW-DF2, 7 differences between them of over 0.2 eV (0.61 on average) were 25% off, and 100% had the right sign. So rev-vdW-DF2 missed our pass mark (0.2 eV and 25%, with differences under 50% off and 85% right in sign). Trends between faces are barely tested. No measured case had a halogen, a precursor or a large ligand, or was on Mo or a compound.", "That check is of clean faces. Among spectators only two values were checked, water's binding among O on Ru and CO's barrier to burning among O on Rh (with 0.44 of a layer, against the measured 0.5), and the mean absolute error was 0.18 eV (20% of the mean size) in rev-vdW-DF2, 0.33 (37%) in r²SCAN+rVV10, 0.18 (21%) in optB88-vdW and 0.27 (30%) in RPBE. These are too few for a pass.", "A lower arrangement may exist. A fragment that is no step's reactant has seldom had such a start.", "Of 161 random states and tops on covered faces, a search twice as long from another seed found one lower by over 0.1 eV for 29 (18%), by 1.12 eV at most, and only a higher one for 25. It found one for 1 of the 2 that had none.", "In 14 random cases with no spin in the narrower cells, VASP's r²SCAN+rVV10 gave the saddles' heights over their two ends within 0.008 eV of this program's on average (1.0% of their mean size), and 0.04 eV at worst."], "search": "The learned potential PET-MAD relaxed 72 starts, and then 32 changes to the lowest. Some were set aside, as it bonded to a spectator (7 starts); it broke up (6 starts). Another learned potential relaxed the lowest again. DFT relaxed 5 of the proposed structures.", "reaction": "2 CH4(g) + HI(g) → CH2CH2I* + 2.5 H2(g)", "its_energy_eV": {"covered": {"rev-vdW-DF2": 0.89, "r²SCAN+rVV10": 0.86, "optB88-vdW": 0.86, "RPBE": 2.54, "range": "1.68 eV, 130% of their mean size (0.03 eV without RPBE)", "signs": "agree"}}, "in_rev-vdW-DF2": {"bonded": "C to 1 Ru; I to 1 Ru", "bonds_to_the_slab_Å": {"C1–Ru(s)": [2.18], "I7–Ru(s)": [2.69]}, "own_bonds_Å": {"C1–H2": 1.1, "C1–H3": 1.1, "C1–C4": 1.5, "C4–H5": 1.09, "C4–H6": 1.1, "C4–I7": 2.2}, "bader_charge_e": 0.13, "bader_charges_e": {"C1": -0.18, "H2": 0.04, "H3": 0.06, "C4": -0.13, "H5": 0.09, "H6": 0.05, "I7": 0.2}, "work_function_eV": {"the_layer_alone": 6.38, "with_it": 5.42}, "wavenumbers_cm-1": "46 70 111 158 231 302 387 457 633 811 1000 1010 1058 1136 1229 1369 1405 2927 2960 2999 3056", "to_the_nearest_spectators_Å": ["H5–O(l) 2.19", "H2–O(l) 2.20", "H3–O(l) 2.20"], "structure_Å": "C1 0.00 0.00 2.10; H2 -0.94 -0.51 2.37; H3 -0.13 1.08 2.31; C4 1.12 -0.47 2.98; H5 2.07 0.05 2.83; H6 0.85 -0.49 4.04; I7 1.59 -2.58 2.57; Ru(s) 0.15 -0.10 -0.08; Ru(s) 1.53 -2.42 -0.12; O(l) 2.89 1.41 1.33; O(l) -2.45 -1.60 1.19; O(l) 0.21 2.92 1.16"}, "notes": ["On the clean face it relaxed to C2H4* + I*."], "run_times": ["a search for a fragment's layers with the learned potential PET-MAD (82 atoms): 707 s on 16 vCPUs (AMD EPYC).", "anneals by molecular dynamics, and relaxations with a learned potential, and not DFT (74 atoms): 107 s on one shared H100.", "relaxations with a learned potential, and not DFT, 2 runs (74 to 81 atoms): 1 s each on one shared H100.", "rev-vdW-DF2 relaxation of a slab in our DFT code, 9 runs (74 to 81 atoms): 36 to 266 s each on 16 vCPUs (AMD EPYC, Intel Xeon).", "rev-vdW-DF2 single point on a slab in our DFT code, with a search for lower electronic states, 3 runs (74 to 81 atoms): 18 to 248 s each on 16 vCPUs (AMD EPYC).", "a search for a fragment's poses with the learned potential PET-MAD (71 atoms): 662 s on 16 vCPUs (AMD EPYC).", "a search for a fragment's poses among spectators with the learned potential PET-MAD (81 atoms): 271 s on 16 vCPUs (Intel Xeon).", "r²SCAN+rVV10 single point on a slab in our DFT code, with a search for lower electronic states, 2 runs (74 to 81 atoms): 125 to 232 s each on 16 vCPUs (AMD EPYC, Intel Xeon).", "optB88-vdW single point on a slab in our DFT code, with a search for lower electronic states, 2 runs (74 to 81 atoms): 40 to 142 s each on 16 vCPUs (AMD EPYC, Intel Xeon).", "RPBE single point on a slab in our DFT code, with a search for lower electronic states, 2 runs (74 to 81 atoms): 33 to 64 s each on 16 vCPUs (AMD EPYC, Intel Xeon).", "rev-vdW-DF2 force constants of an adsorbate by finite differences in our DFT code, 2 runs (81 atoms): 324 to 738 s each on 16 vCPUs (Intel Xeon)."]}